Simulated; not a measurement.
{"formula": "Eu2ThH8", "space_group": "Immm", "property": "refractive index and optical absorption", "method": {"name": "r²SCAN by independent particles, moved to HSE06's gap, without excitons, local fields, phonons or spin–orbit coupling", "program": "dft", "known_error": "In our test on PbTe, whose gap spin–orbit coupling nearly closes, this method falsely made it a solar cell of 28% efficiency."}, "notes": ["Spin–orbit coupling, which is left out, may change the gap and this spectrum.", "The onsets share the error of HSE06's gap. In our tests on three rock-salt chalcogenides of divalent europium, HSE06's gap was 1 to 1.5 eV narrower than the measured one, and we have no test on its other compounds.", "The remaining notes are on the crystal's structure and ground state.", "r²SCAN can make the volume of a compound of divalent Eu 5% too small.", "r²SCAN puts europium's filled 4f states too high, so the real gap may be much wider than r²SCAN's.", "The ground state's two gaps alone don't show whether spin–orbit coupling has inverted the bands.", "r²SCAN can choose the wrong magnetic order, or give one to a crystal that really has none."], "caution": "Some of these results are doubtful; see the notes after them.", "values": {"refractive_index_at_long_wavelengths": 2.97, "electronic_permittivity": 8.81, "refractive_index_at_589_nm": 2.0, "refractive_index_at_589_nm_by_polarisation": {"along a": 1.7, "along b": 2.1, "along c": 2.18}, "birefringence_at_long_wavelengths": 0.327, "birefringence_at_589_nm": 0.478, "abbe_number": null, "onset_of_direct_absorption_at_1_per_μm_eV": 1.25, "onset_above_band_gap_eV": 0.32, "onset_of_direct_absorption_at_10_per_μm_eV": 1.41, "direct_absorption_at_589_nm_per_μm": 18, "efficiency_of_an_ideal_solar_cell_0.5_μm_thick_by_direct_absorption_percent": 22.0}, "structure": {"cell": {"a": 3.768, "b": 5.744, "c": 11.507}, "sites": [["Eu", "4i", 0, 0, 0.3223], ["Th", "2a", 0, 0, 0], ["H", "4h", 0, 0.2345, 0.5], ["H", "4j", 0.5, 0, 0.1443], ["H", "8l", 0, 0.2599, 0.1522]], "relaxed_in": "r²SCAN", "starting_structure": "a guess, made by putting other elements into another crystal's structure, and relaxing or resizing it with learned potentials"}, "ground_state": {"method": "r²SCAN", "program": "dft", "energy_above_hull_meV_per_atom": 0, "magnetic_order": "antiferromagnetic"}, "notes_on_the_results": {"notes": ["Spin–orbit coupling takes much of r²SCAN's gap, so this spectrum, which lacks it, may be far from the real one.", "Every transition is moved up by 0.94 eV, which makes the least direct gap 1.25 eV, as in HSE06. The band gap in HSE06 is 0.93 eV, and without phonons nothing is absorbed between the two.", "The transition across r²SCAN's least direct gap is forbidden or nearly so: its Kane energy 2|p|²/m is under 0.01 eV. No transition at that point up to 3.0 eV higher has a mean Kane energy of 1 eV.", "The polarisations' onsets lie close together: their spread, from where one reaches 1 per μm to where all do, is 0.04 eV.", "Up to 8 eV, the mean ε₂, smoothed by 0.1 eV, has peaks of 12 at 1.7 eV, 6.0 at 4.5 eV and 7.1 at 5.7 eV.", "Light of 589 nm lies above the direct gap, so the index there is the real part of a complex one, which we haven't tested and which can change fast with the wavelength. The mean index rises by 0.1240 from 656 to 486 nm, for an Abbe number of 8.1, which doesn't count, since the crystal absorbs at or near those wavelengths.", "Sunlight (AM1.5G) offers 51.7 mA/cm² above the band gap of 0.93 eV, of which a film 500 nm thick on a mirror, with no reflection at its front, absorbs 37.6 by direct transitions. With only the radiative loss of a perfect absorber with that gap, a film's efficiency would be 22.0%. With so indirect a gap a real film also absorbs with a phonon's help, as silicon does, and could be far more efficient. That is as uncertain as the absorption near the edge.", "The shift exceeds the gap that it corrects, so the strength of the absorption near the edge is uncertain. Where that absorption is strong, the index is uncertain too, even at long wavelengths. In a magnet one shift for all transitions is crude, and those within an ion's own shell, which colour many such crystals, are missing. r²SCAN misplaces the f levels of Eu, so the transitions from or to them are unreliable."]}, "run_times": {"this_property": ["HSE06 single point with band energies (22 atoms, 30 k-points, bands at 7 k-points, spin-polarised): 55 s on 16 vCPUs (Intel Xeon).", "PBEsol+U single point (22 atoms, 18 k-points, spin-polarised): 10 s on 4 vCPUs (Intel Xeon).", "HSE06 single point (22 atoms, 30 k-points, spin-polarised): 36 s on 16 vCPUs (Intel Xeon).", "r²SCAN single point with independent-particle optics (22 atoms, 324 k-points, 162-point k-mesh for the optics, 184 bands, k·p interpolation between the k-points, spin-polarised): 80 s on 16 vCPUs (Intel Xeon).", "r²SCAN single point with independent-particle optics (22 atoms, 324 k-points, 1 k-point for the optics, 98 empty bands, spin-polarised): 71 s on 16 vCPUs (Intel Xeon).", "Together these used 65 vCPU-minutes."]}}